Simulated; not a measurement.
{"formula": "Pb(SCN)2", "space_group": "C2/c", "property": "refractive index and optical absorption", "method": {"name": "r²SCAN+rVV10 by independent particles, moved to HSE06's gap, without excitons, local fields, phonons or spin–orbit coupling", "program": "dft", "known_error": "In our tests on 54 crystals with direct gaps over 1.2 eV, it missed the refractive index measured below the gap by 3% on average, while Abbe numbers were about a quarter too high, and absorption near the edge was often only half the measured."}, "notes": ["Local fields would lower the index and the absorption most for light polarised perpendicular to its chains. If p, d or f levels of Pb form a band edge, spin–orbit coupling mixes them, which can shrink the spread between polarisations.", "The onsets share the error of HSE06's gap. In our tests on 56 compounds of Tl, Pb or Bi, HSE06 without spin–orbit coupling missed the measured gap by 0.5 eV on average, and was usually too wide.", "Coordinates of k are in the reciprocal axes of the conventional cell.", "The remaining notes are on the crystal's structure and ground state.", "The gap in r²SCAN+rVV10 is typically 20 to 30% too narrow, by our tests.", "With spin–orbit coupling a gap in r²SCAN+rVV10 is usually too narrow, so it needn't be nearer the real one than the gap without."], "caution": "Some of these results are doubtful; see the notes after them.", "values": {"refractive_index_at_long_wavelengths": 2.32, "electronic_permittivity": 5.39, "refractive_index_at_589_nm": 2.46, "refractive_index_at_589_nm_by_polarisation": {"at 21° from c": 2.0, "at 19° from a": 2.58, "along b": 2.75}, "birefringence_at_long_wavelengths": 0.64, "birefringence_at_589_nm": 0.752, "abbe_number": 12, "onset_of_direct_absorption_at_1_per_μm_eV": 3.53, "onset_above_band_gap_eV": 0.13, "onset_of_direct_absorption_at_10_per_μm_eV": 3.77, "direct_absorption_at_589_nm_per_μm": 0, "efficiency_of_an_ideal_solar_cell_0.5_μm_thick_by_direct_absorption_percent": 1.1}, "structure": {"cell": {"a": 9.692, "b": 6.537, "c": 8.105, "beta": 91.86}, "sites": [["Pb", "4e", 0, 0.0987, 0.25], ["C", "8f", 0.1191, 0.3643, 0.8973], ["N", "8f", 0.0568, 0.2215, 0.9438], ["S", "8f", 0.2063, 0.4422, 0.3309]], "relaxed_in": "r²SCAN+rVV10", "starting_structure": "a measured one from the Crystallography Open Database"}, "ground_state": {"method": "r²SCAN+rVV10", "program": "dft", "energy_above_hull_meV_per_atom": 250, "magnetic_order": "none"}, "notes_on_the_results": {"notes": ["Every transition is moved up by 0.55 eV, which makes the least direct gap 3.53 eV, as in HSE06. The band gap in HSE06 is 3.40 eV, and without phonons nothing is absorbed between the two.", "The transition across r²SCAN+rVV10's least direct gap, at a point near k = (0, 0.71, 0), is allowed: its Kane energy 2|p|²/m is 1.69 eV, as a mean over polarisations.", "Some polarisation reaches 1 per μm at 3.53 eV, and at 3.71 eV all of them do, a spread of 0.18 eV. The first polarisation lies nearly perpendicular to the bc plane and the last at 4° from c, 88° apart.", "Up to 11 eV, the mean ε₂, smoothed by 0.1 eV, has a peak of 12 at 4.9 eV.", "Spin–orbit coupling, which is left out, narrows the least direct gap by 0.47 eV, and may move the onsets by as much. A solar cell's efficiency could be far from this one."]}, "run_times": {"this_property": ["HSE06 single point with band energies (14 atoms, 48 k-points, bands at 5 k-points): 17 s on 16 vCPUs (AMD EPYC).", "r²SCAN+rVV10 single point with independent-particle optics (14 atoms, 72 k-points, 36-point k-mesh for the optics, 95 bands, k·p interpolation between the k-points): 42 s on 4 vCPUs (AMD EPYC).", "r²SCAN+rVV10 single point with independent-particle optics (14 atoms, 72 k-points, 1 k-point for the optics, 25 empty bands): 22 s on 4 vCPUs (AMD EPYC).", "Together these used 8.8 vCPU-minutes."]}}